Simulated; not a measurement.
{"formula": "K2LiBe2F7", "space_group": "P-42_1m", "property": "band gap", "method": {"name": "HSE06, without phonons or spin–orbit coupling, but for the values that name the coupling", "program": "dft"}, "values": {"band_gap_eV": 9.51, "gap_type": "indirect", "valence_top_at": "Z", "conduction_bottom_at": "Γ", "least_direct_gap_eV": 9.64, "least_direct_gap_at": "Γ", "band_gap_with_spin_orbit_eV": 9.5}, "structure": {"cell": {"a": 7.905, "c": 5.249}, "sites": [["K", "4e", 0.1624, 0.6624, 0.4893], ["Li", "2a", 0, 0, 0], ["Be", "4e", 0.3626, 0.8626, 0.0446], ["F", "2c", 0, 0.5, 0.8653], ["F", "4e", 0.3593, 0.8593, 0.7556], ["F", "8f", 0.0789, 0.1946, 0.832]], "relaxed_in": "r²SCAN", "starting_structure": "a guess, made by putting other elements into another crystal's structure, and relaxing or resizing it with learned potentials"}, "ground_state": {"method": "r²SCAN", "program": "dft", "energy_above_hull_meV_per_atom": 0, "band_gap_eV": 8.11, "magnetic_order": "none"}, "notes_on_the_results": {"notes": ["The gap with spin–orbit coupling is HSE06's, less the 0.01 eV that the coupling takes from the gap in r²SCAN on this structure."], "on_the_method": {"known_error": "In our tests on 19 halides to which it gave over 6 eV, HSE06 was 2 eV narrower than the measured gap on average."}}, "run_times": {"this_property": ["HSE06 single point (24 atoms, 16 k-points): 12 s on 16 vCPUs (AMD EPYC).", "r²SCAN+SOC single point with band energies (24 atoms, 24 k-points, with a search for the band edges over many further k-points): 42 s on 16 vCPUs (AMD EPYC).", "Together these used 14 vCPU-minutes.", "Of these, the runs added for a study of the band edges with spin–orbit coupling (methods run: r²SCAN+SOC) used 11 vCPU-minutes.", "A calculation may also rest on runs that weren't added for it."]}}